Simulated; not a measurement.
{"formula": "SrHfO3", "space_group": "P4/mbm", "property": "band gap", "method": {"name": "HSE06, without phonons or spin–orbit coupling, but for the values that name the coupling", "program": "dft"}, "notes": ["The change that spin–orbit coupling makes to the gap is from HSE06 made self-consistent with it."], "caution": "The crystal's structure or ground state is in some doubt; see the notes after the results.", "values": {"band_gap_eV": 5.31, "gap_type": "indirect", "valence_top_at": "Z", "conduction_bottom_at": "Γ", "least_direct_gap_eV": 5.48, "least_direct_gap_at": "Γ", "band_gap_with_spin_orbit_eV": 5.24, "least_direct_gap_with_spin_orbit_eV": 5.33}, "measured": ["Measured on SrHfO3 (cubic perovskite, Pm-3m): band gap 6.1 eV.", "Measured on SrHfO3 (Pnma): band gap 6.1 eV (film, spectroscopic ellipsometry)."], "structure": {"cell": {"a": 5.748, "c": 4.152}, "sites": [["Sr", "2c", 0, 0.5, 0.5], ["Hf", "2a", 0, 0, 0], ["O", "2b", 0, 0, 0.5], ["O", "4g", 0.1983, 0.6983, 0]], "relaxed_in": "r²SCAN", "starting_structure": "a calculated one from the Materials Project"}, "ground_state": {"method": "r²SCAN", "program": "dft", "energy_above_hull_meV_per_atom": 13, "band_gap_eV": 4.31, "band_gap_with_spin_orbit_eV": 4.22, "magnetic_order": "none"}, "notes_on_the_results": {"notes": ["The remaining notes are on the crystal's structure and ground state.", "The crystal lies 13 meV per atom above another structure of this formula, one from the Materials Project in space group Pnma."], "on_the_method": {"known_error": "In our tests on crystals other than halides to which it gave 4 to 6 eV, HSE06 missed 14 measured band gaps by 0.4 eV on average, nearly always too narrow, and 28 edges of absorption by as much, either way."}}, "run_times": {"this_property": ["HSE06 single point with band energies (10 atoms, 54 k-points, bands at 4 k-points): 12 s on 16 vCPUs (AMD EPYC).", "HSE06 single point (10 atoms, 36 k-points): 9 s on 16 vCPUs (AMD EPYC).", "HSE06+SOC single point (10 atoms, 36 k-points): 40 s on 16 vCPUs (AMD EPYC).", "Together these used 16 vCPU-minutes."]}}